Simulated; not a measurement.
{"series": "On amorphous SiO₂ with 4.1 F per nm², Al(CH₃)₂L hands one L to one Si atom, and leaves with one of the surface's halogen atoms", "what_changes": "the ligand L", "about": "These values are gathered from the members' own records, and the series may have further members that aren't given here. A pair of members is compared in the methods that have both. The methods disagree on it if two put it in opposite orders, each by more than any stated margin, and it's otherwise too close to tell if one is within that margin. Signs are counted likewise. A percentage is null where the mean size is within the margin. Agreement between methods doesn't show that they're right.", "quantities": [{"quantity": "the barrier from the lowest earlier minimum on the surface to the saddle, in eV", "methods_and_checks": ["A model of a step in thermal atomic layer etching. Materials and reagents are varied systematically, so this pair needn't be a known or workable etch. A star marks what is bound to the surface. Each gas is the one written molecule, though some would condense or form dimers, as those of Al and Ga do strongly. Plane-wave PAW DFT on slabs in the DFT code, with no zero-point terms. A learned potential proposed the structures, r²SCAN+rVV10 converged them, and any other method is a single point on those. This sort missed our check against the temperatures at which chlorosilanes begin to exchange Cl for F on fluoride powders, which tests only an order. Over 14 cases, the path's highest point over the free reagent in r²SCAN+rVV10 put 16 of 22 like pairs (73%) in the measured order, where the mark was 75% and chance gives 50%. No other reagent or sort of surface was tested. Si(CH₃)₄, which doesn't react, lay above SiCl₄ on 5 of the 5 fluorides that have both values, where the mark was 5 of 6. No single step's measured barrier was found. RPBE has no dispersion term, so can put a state that dispersion binds, as it does a large adsorbed molecule, far too high. The methods' agreement is therefore also counted without it. A value “on a cluster” is a hybrid's on the slab, corrected to the named method on a cluster that is cut from it, and so isn't independent of that hybrid's. A search with twice the effort and another seed led DFT to a highest saddle or a product over 0.1 eV lower in 8 of 28 repeated cases (by up to 1.19 eV), and to another sort of outcome in 3. On bare oxides alone, it found a lower one in 4 of 7. "], "members": [{"member": "CH₃", "note": "F* + Al(CH₃)₃ → CH₃* + AlF(CH₃)₂. Al goes to a terminal F of the same Si atom. It's on the prepared surface, which can rebuild to a lower form. Its own record lists a doubt.", "r²SCAN+rVV10": 0.83, "CCSD(T) on a cluster": 0.99, "HSE06-D3(BJ)": 0.92, "rev-vdW-DF2": 0.87, "RPBE": 0.89, "ωB97M-V": 0.91}, {"member": "Cl", "note": "F* + AlCl(CH₃)₂ → Cl* + AlF(CH₃)₂. Al goes to a terminal F of the same Si atom. The Al–F bond is already made at the path's start, and its forming may have a barrier. In r²SCAN+rVV10 this path's own products lie 0.1 eV above the saddle. It's on the prepared surface, which can rebuild to a lower form. Its own record lists a doubt.", "r²SCAN+rVV10": 1.04, "CCSD(T) on a cluster": 1.18, "HSE06-D3(BJ)": 1.1, "rev-vdW-DF2": 0.96, "RPBE": 0.68, "ωB97M-V": 1.1}, {"member": "H", "note": "F* + AlH(CH₃)₂ → H* + AlF(CH₃)₂. Al goes to a terminal F of the same Si atom. The Al–F bond is already made at the path's start, and its forming may have a barrier. It's on the prepared surface, which can rebuild to a lower form. Its own record lists a doubt.", "CCSD(T) on a cluster": 0.53, "HSE06-D3(BJ)": 0.4, "rev-vdW-DF2": 0.34, "RPBE": 0.12, "ωB97M-V": 0.47}]}, {"quantity": "the largest rise on the whole way from the reactants to the products, any desorption included, in eV", "methods_and_checks": ["A model of a step in thermal atomic layer etching. Materials and reagents are varied systematically, so this pair needn't be a known or workable etch. A star marks what is bound to the surface. Each gas is the one written molecule, though some would condense or form dimers, as those of Al and Ga do strongly. Plane-wave PAW DFT on slabs in the DFT code, with no zero-point terms. A learned potential proposed the structures, r²SCAN+rVV10 converged them, and any other method is a single point on those. This sort missed our check against the temperatures at which chlorosilanes begin to exchange Cl for F on fluoride powders, which tests only an order. Over 14 cases, the path's highest point over the free reagent in r²SCAN+rVV10 put 16 of 22 like pairs (73%) in the measured order, where the mark was 75% and chance gives 50%. No other reagent or sort of surface was tested. Si(CH₃)₄, which doesn't react, lay above SiCl₄ on 5 of the 5 fluorides that have both values, where the mark was 5 of 6. No single step's measured barrier was found. RPBE has no dispersion term, so can put a state that dispersion binds, as it does a large adsorbed molecule, far too high. The methods' agreement is therefore also counted without it. A value “on a cluster” is a hybrid's on the slab, corrected to the named method on a cluster that is cut from it, and so isn't independent of that hybrid's. A search with twice the effort and another seed led DFT to a highest saddle or a product over 0.1 eV lower in 8 of 28 repeated cases (by up to 1.19 eV), and to another sort of outcome in 3. On bare oxides alone, it found a lower one in 4 of 7. "], "members": [{"member": "CH₃", "note": "F* + Al(CH₃)₃ → CH₃* + AlF(CH₃)₂. Al goes to a terminal F of the same Si atom. It's on the prepared surface, which can rebuild to a lower form. Its own record lists a doubt.", "r²SCAN+rVV10": 0.83, "CCSD(T) on a cluster": 0.99, "HSE06-D3(BJ)": 0.92, "rev-vdW-DF2": 0.87, "RPBE": 1.13, "ωB97M-V": 0.91}, {"member": "Cl", "note": "F* + AlCl(CH₃)₂ → Cl* + AlF(CH₃)₂. Al goes to a terminal F of the same Si atom. The Al–F bond is already made at the path's start, and its forming may have a barrier. In r²SCAN+rVV10 this path's own products lie 0.1 eV above the saddle. It's on the prepared surface, which can rebuild to a lower form. Its own record lists a doubt.", "r²SCAN+rVV10": 1.15, "CCSD(T) on a cluster": 1.18, "HSE06-D3(BJ)": 1.15, "rev-vdW-DF2": 0.96, "RPBE": 0.81, "ωB97M-V": 1.15}, {"member": "H", "note": "F* + AlH(CH₃)₂ → H* + AlF(CH₃)₂. Al goes to a terminal F of the same Si atom. The Al–F bond is already made at the path's start, and its forming may have a barrier. No deeper bound state was searched for in this case. It's on the prepared surface, which can rebuild to a lower form. Its own record lists a doubt. ", "CCSD(T) on a cluster": 0.53, "HSE06-D3(BJ)": 0.4, "rev-vdW-DF2": 0.34, "RPBE": 0.18, "ωB97M-V": 0.47}]}, {"quantity": "the saddle's energy from the gas, in eV", "methods_and_checks": ["A model of a step in thermal atomic layer etching. Materials and reagents are varied systematically, so this pair needn't be a known or workable etch. A star marks what is bound to the surface. Each gas is the one written molecule, though some would condense or form dimers, as those of Al and Ga do strongly. Plane-wave PAW DFT on slabs in the DFT code, with no zero-point terms. A learned potential proposed the structures, r²SCAN+rVV10 converged them, and any other method is a single point on those. This sort missed our check against the temperatures at which chlorosilanes begin to exchange Cl for F on fluoride powders, which tests only an order. Over 14 cases, the path's highest point over the free reagent in r²SCAN+rVV10 put 16 of 22 like pairs (73%) in the measured order, where the mark was 75% and chance gives 50%. No other reagent or sort of surface was tested. Si(CH₃)₄, which doesn't react, lay above SiCl₄ on 5 of the 5 fluorides that have both values, where the mark was 5 of 6. No single step's measured barrier was found. RPBE has no dispersion term, so can put a state that dispersion binds, as it does a large adsorbed molecule, far too high. The methods' agreement is therefore also counted without it. A value “on a cluster” is a hybrid's on the slab, corrected to the named method on a cluster that is cut from it, and so isn't independent of that hybrid's. A search with twice the effort and another seed led DFT to a highest saddle or a product over 0.1 eV lower in 8 of 28 repeated cases (by up to 1.19 eV), and to another sort of outcome in 3. On bare oxides alone, it found a lower one in 4 of 7. "], "members": [{"member": "CH₃", "note": "F* + Al(CH₃)₃ → CH₃* + AlF(CH₃)₂. Al goes to a terminal F of the same Si atom. It's on the prepared surface, which can rebuild to a lower form. Its own record lists a doubt.", "r²SCAN+rVV10": 0.2, "CCSD(T) on a cluster": 0.37, "HSE06-D3(BJ)": 0.25, "rev-vdW-DF2": 0.34, "RPBE": 1.13, "ωB97M-V": 0.25}, {"member": "Cl", "note": "F* + AlCl(CH₃)₂ → Cl* + AlF(CH₃)₂. Al goes to a terminal F of the same Si atom. The Al–F bond is already made at the path's start, and its forming may have a barrier. In r²SCAN+rVV10 this path's own products lie 0.1 eV above the saddle. It's on the prepared surface, which can rebuild to a lower form. Its own record lists a doubt.", "r²SCAN+rVV10": 0.24, "CCSD(T) on a cluster": 0.4, "HSE06-D3(BJ)": 0.27, "rev-vdW-DF2": 0.31, "RPBE": 0.81, "ωB97M-V": 0.28}, {"member": "H", "note": "F* + AlH(CH₃)₂ → H* + AlF(CH₃)₂. Al goes to a terminal F of the same Si atom. The Al–F bond is already made at the path's start, and its forming may have a barrier. It's on the prepared surface, which can rebuild to a lower form. Its own record lists a doubt.", "r²SCAN+rVV10": -0.32, "CCSD(T) on a cluster": -0.16, "HSE06-D3(BJ)": -0.32, "rev-vdW-DF2": -0.23, "RPBE": 0.18, "ωB97M-V": -0.24}], "agreement": {"margin": 0.03, "all methods but CCSD(T) on a cluster and RPBE": {"on_each_member's_sign": {"agree": 3, "disagree": 0}, "on_each_pair's_order": {"agree": 2, "disagree": 0, "too_close_to_tell": 1}}, "all methods": {"on_each_member's_sign": {"agree": 2, "disagree": 1}, "on_each_pair's_order": {"agree": 2, "disagree": 1}}, "HSE06-D3(BJ) against r²SCAN+rVV10": {"on_each_member's_sign": {"agree": 3, "disagree": 0}, "on_each_pair's_order": {"agree": 2, "disagree": 0, "too_close_to_tell": 1}, "mean_difference": 0.0267, "mean_absolute_difference_as_percent_of_the_mean_size": 10.5, "mean_absolute_difference_in_changes_between_members_as_percent_of_their_mean_size": 8.9}, "rev-vdW-DF2 against r²SCAN+rVV10": {"on_each_member's_sign": {"agree": 3, "disagree": 0}, "on_each_pair's_order": {"agree": 2, "disagree": 0, "too_close_to_tell": 1}, "mean_difference": 0.1, "mean_absolute_difference_as_percent_of_the_mean_size": 39.5, "mean_absolute_difference_in_changes_between_members_as_percent_of_their_mean_size": 12.5}, "ωB97M-V against r²SCAN+rVV10": {"on_each_member's_sign": {"agree": 3, "disagree": 0}, "on_each_pair's_order": {"agree": 2, "disagree": 0, "too_close_to_tell": 1}, "mean_difference": 0.0567, "mean_absolute_difference_as_percent_of_the_mean_size": 22.4, "mean_absolute_difference_in_changes_between_members_as_percent_of_their_mean_size": 7.1}, "CCSD(T) on a cluster against r²SCAN+rVV10": {"on_each_member's_sign": {"agree": 3, "disagree": 0}, "on_each_pair's_order": {"agree": 2, "disagree": 0, "too_close_to_tell": 1}, "mean_difference": 0.163, "mean_absolute_difference_as_percent_of_the_mean_size": 64.5, "mean_absolute_difference_in_changes_between_members_as_percent_of_their_mean_size": 1.8}, "RPBE against r²SCAN+rVV10": {"on_each_member's_sign": {"agree": 2, "disagree": 1}, "on_each_pair's_order": {"agree": 2, "disagree": 1}, "mean_difference": 0.667, "mean_absolute_difference_as_percent_of_the_mean_size": 263.2, "mean_absolute_difference_in_changes_between_members_as_percent_of_their_mean_size": 76.8}}}, {"quantity": "the adsorption energy, in eV", "methods_and_checks": ["A model of a step in thermal atomic layer etching. Materials and reagents are varied systematically, so this pair needn't be a known or workable etch. A star marks what is bound to the surface. Each gas is the one written molecule, though some would condense or form dimers, as those of Al and Ga do strongly. Plane-wave PAW DFT on slabs in the DFT code, with no zero-point terms. A learned potential proposed the structures, r²SCAN+rVV10 converged them, and any other method is a single point on those. This sort missed our check against the temperatures at which chlorosilanes begin to exchange Cl for F on fluoride powders, which tests only an order. Over 14 cases, the path's highest point over the free reagent in r²SCAN+rVV10 put 16 of 22 like pairs (73%) in the measured order, where the mark was 75% and chance gives 50%. No other reagent or sort of surface was tested. Si(CH₃)₄, which doesn't react, lay above SiCl₄ on 5 of the 5 fluorides that have both values, where the mark was 5 of 6. No single step's measured barrier was found. RPBE has no dispersion term, so can put a state that dispersion binds, as it does a large adsorbed molecule, far too high. The methods' agreement is therefore also counted without it. A value “on a cluster” is a hybrid's on the slab, corrected to the named method on a cluster that is cut from it, and so isn't independent of that hybrid's. A search with twice the effort and another seed led DFT to a highest saddle or a product over 0.1 eV lower in 8 of 28 repeated cases (by up to 1.19 eV), and to another sort of outcome in 3. On bare oxides alone, it found a lower one in 4 of 7. "], "members": [{"member": "CH₃", "note": "F* + Al(CH₃)₃ → CH₃* + AlF(CH₃)₂. It's on the prepared surface, which can rebuild to a lower form. Its own record lists a doubt.", "r²SCAN+rVV10": -0.64, "CCSD(T) on a cluster": -0.62, "HSE06-D3(BJ)": -0.67, "rev-vdW-DF2": -0.53, "RPBE": 0.24, "ωB97M-V": -0.66}, {"member": "Cl", "note": "F* + AlCl(CH₃)₂ → Cl* + AlF(CH₃)₂. The gas is bound as an adduct, by its Al to the surface's F. It's on the prepared surface, which can rebuild to a lower form. Its own record lists a doubt.", "r²SCAN+rVV10": -0.8, "CCSD(T) on a cluster": -0.78, "HSE06-D3(BJ)": -0.83, "rev-vdW-DF2": -0.65, "RPBE": 0.12, "ωB97M-V": -0.82}, {"member": "H", "note": "F* + AlH(CH₃)₂ → H* + AlF(CH₃)₂. The gas is bound as an adduct, by its Al to the surface's F. It's on the prepared surface, which can rebuild to a lower form. Its own record lists a doubt.", "r²SCAN+rVV10": -0.7, "CCSD(T) on a cluster": -0.7, "HSE06-D3(BJ)": -0.71, "rev-vdW-DF2": -0.57, "RPBE": 0.05, "ωB97M-V": -0.7}], "agreement": {"margin": 0.03, "all methods but CCSD(T) on a cluster and RPBE": {"on_each_member's_sign": {"agree": 3, "disagree": 0}, "on_each_pair's_order": {"agree": 3, "disagree": 0}}, "all methods": {"on_each_member's_sign": {"agree": 0, "disagree": 3}, "on_each_pair's_order": {"agree": 2, "disagree": 1}}, "HSE06-D3(BJ) against r²SCAN+rVV10": {"on_each_member's_sign": {"agree": 3, "disagree": 0}, "on_each_pair's_order": {"agree": 3, "disagree": 0}, "mean_difference": -0.0233, "mean_absolute_difference_as_percent_of_the_mean_size": 3.3, "mean_absolute_difference_in_changes_between_members_as_percent_of_their_mean_size": 12.5}, "rev-vdW-DF2 against r²SCAN+rVV10": {"on_each_member's_sign": {"agree": 3, "disagree": 0}, "on_each_pair's_order": {"agree": 3, "disagree": 0}, "mean_difference": 0.13, "mean_absolute_difference_as_percent_of_the_mean_size": 18.2, "mean_absolute_difference_in_changes_between_members_as_percent_of_their_mean_size": 25.0}, "ωB97M-V against r²SCAN+rVV10": {"on_each_member's_sign": {"agree": 3, "disagree": 0}, "on_each_pair's_order": {"agree": 3, "disagree": 0}, "mean_difference": -0.0133, "mean_absolute_difference_as_percent_of_the_mean_size": 1.9, "mean_absolute_difference_in_changes_between_members_as_percent_of_their_mean_size": 12.5}, "CCSD(T) on a cluster against r²SCAN+rVV10": {"on_each_member's_sign": {"agree": 3, "disagree": 0}, "on_each_pair's_order": {"agree": 3, "disagree": 0}, "mean_difference": 0.0133, "mean_absolute_difference_as_percent_of_the_mean_size": 1.9, "mean_absolute_difference_in_changes_between_members_as_percent_of_their_mean_size": 12.5}, "RPBE against r²SCAN+rVV10": {"on_each_member's_sign": {"agree": 0, "disagree": 3}, "on_each_pair's_order": {"agree": 2, "disagree": 1}, "mean_difference": 0.85, "mean_absolute_difference_as_percent_of_the_mean_size": 119.2, "mean_absolute_difference_in_changes_between_members_as_percent_of_their_mean_size": 106.2}}}, {"quantity": "the reaction energy, in eV", "methods_and_checks": ["A model of a step in thermal atomic layer etching. Materials and reagents are varied systematically, so this pair needn't be a known or workable etch. A star marks what is bound to the surface. Each gas is the one written molecule, though some would condense or form dimers, as those of Al and Ga do strongly. Plane-wave PAW DFT on slabs in the DFT code, with no zero-point terms. A learned potential proposed the structures, r²SCAN+rVV10 converged them, and any other method is a single point on those. This sort missed our check against the temperatures at which chlorosilanes begin to exchange Cl for F on fluoride powders, which tests only an order. Over 14 cases, the path's highest point over the free reagent in r²SCAN+rVV10 put 16 of 22 like pairs (73%) in the measured order, where the mark was 75% and chance gives 50%. No other reagent or sort of surface was tested. Si(CH₃)₄, which doesn't react, lay above SiCl₄ on 5 of the 5 fluorides that have both values, where the mark was 5 of 6. No single step's measured barrier was found. RPBE has no dispersion term, so can put a state that dispersion binds, as it does a large adsorbed molecule, far too high. The methods' agreement is therefore also counted without it. A value “on a cluster” is a hybrid's on the slab, corrected to the named method on a cluster that is cut from it, and so isn't independent of that hybrid's. A search with twice the effort and another seed led DFT to a highest saddle or a product over 0.1 eV lower in 8 of 28 repeated cases (by up to 1.19 eV), and to another sort of outcome in 3. On bare oxides alone, it found a lower one in 4 of 7. "], "members": [{"member": "CH₃", "note": "F* + Al(CH₃)₃ → CH₃* + AlF(CH₃)₂. It's on the prepared surface, which can rebuild to a lower form. Its own record lists a doubt.", "r²SCAN+rVV10": -0.7, "CCSD(T) on a cluster": -0.69, "HSE06-D3(BJ)": -0.72, "rev-vdW-DF2": -0.77, "RPBE": -0.71, "ωB97M-V": -0.72}, {"member": "Cl", "note": "F* + AlCl(CH₃)₂ → Cl* + AlF(CH₃)₂. It's on the prepared surface, which can rebuild to a lower form. Its own record lists a doubt.", "r²SCAN+rVV10": 0.36, "CCSD(T) on a cluster": 0.36, "HSE06-D3(BJ)": 0.32, "rev-vdW-DF2": 0.28, "RPBE": 0.31, "ωB97M-V": 0.33}, {"member": "H", "note": "F* + AlH(CH₃)₂ → H* + AlF(CH₃)₂. It's on the prepared surface, which can rebuild to a lower form. Its own record lists a doubt.", "r²SCAN+rVV10": -0.5, "CCSD(T) on a cluster": -0.5, "HSE06-D3(BJ)": -0.51, "rev-vdW-DF2": -0.57, "RPBE": -0.6, "ωB97M-V": -0.51}], "agreement": {"margin": 0.03, "all methods but CCSD(T) on a cluster and RPBE": {"on_each_member's_sign": {"agree": 3, "disagree": 0}, "on_each_pair's_order": {"agree": 3, "disagree": 0}}, "all methods": {"on_each_member's_sign": {"agree": 3, "disagree": 0}, "on_each_pair's_order": {"agree": 3, "disagree": 0}}, "HSE06-D3(BJ) against r²SCAN+rVV10": {"on_each_member's_sign": {"agree": 3, "disagree": 0}, "on_each_pair's_order": {"agree": 3, "disagree": 0}, "mean_difference": -0.0233, "mean_absolute_difference_as_percent_of_the_mean_size": 4.5, "mean_absolute_difference_in_changes_between_members_as_percent_of_their_mean_size": 2.8}, "rev-vdW-DF2 against r²SCAN+rVV10": {"on_each_member's_sign": {"agree": 3, "disagree": 0}, "on_each_pair's_order": {"agree": 3, "disagree": 0}, "mean_difference": -0.0733, "mean_absolute_difference_as_percent_of_the_mean_size": 14.1, "mean_absolute_difference_in_changes_between_members_as_percent_of_their_mean_size": 0.9}, "ωB97M-V against r²SCAN+rVV10": {"on_each_member's_sign": {"agree": 3, "disagree": 0}, "on_each_pair's_order": {"agree": 3, "disagree": 0}, "mean_difference": -0.02, "mean_absolute_difference_as_percent_of_the_mean_size": 3.8, "mean_absolute_difference_in_changes_between_members_as_percent_of_their_mean_size": 1.9}, "CCSD(T) on a cluster against r²SCAN+rVV10": {"on_each_member's_sign": {"agree": 3, "disagree": 0}, "on_each_pair's_order": {"agree": 3, "disagree": 0}, "mean_difference": 0.00333, "mean_absolute_difference_as_percent_of_the_mean_size": 0.6, "mean_absolute_difference_in_changes_between_members_as_percent_of_their_mean_size": 0.9}, "RPBE against r²SCAN+rVV10": {"on_each_member's_sign": {"agree": 3, "disagree": 0}, "on_each_pair's_order": {"agree": 3, "disagree": 0}, "mean_difference": -0.0533, "mean_absolute_difference_as_percent_of_the_mean_size": 10.3, "mean_absolute_difference_in_changes_between_members_as_percent_of_their_mean_size": 8.5}}}]}